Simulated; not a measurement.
{"what": "The passage of one Nb atom through monolayer h-BN with a single B vacancy.", "series": ["Metals through monolayer h-BN with a single B vacancy (the metal changes)", "Nb through openings in monolayer h-BN (the opening changes)"], "method": "Plane-wave PAW DFT in our DFT code, with a smooth cutoff about 510 eV, Gaussian smearing of 0.01 eV, a dipole correction and a search for lower electronic states at each minimum and top. Structures, and every value that names no other method, are from r²SCAN+rVV10 on Γ alone, at its own lattice constant. The values of HSE06+rVV10, rev-vdW-DF2, RPBE are single points at those structures, and not their own minima or saddles. HSE06's rVV10 has our DFT code's own fitted damping. RPBE has no dispersion. The periodic cell is neutral, with one guest, and the sheet free-standing, with no substrate, metal film or field. Energies are static, with no zero-point or thermal terms, and with collinear spin and no spin–orbit coupling.", "search": "The learned potential PET-MAD-S 1.6 proposed the structures: it dropped the atom on up to ten spots of each face (or of one, where they're alike) and put it at 16 random places in the sheet, all within 2.3 Å of the defect's middle, and relaxed 15 ways through, of which 1 had its minima relaxed in DFT. The minima and tops given here were then relaxed in r²SCAN+rVV10, with every atom free and the cell fixed, the tops by a climbing elastic band. The atom was also dropped into the widest channel in r²SCAN+rVV10 itself. The path is the lowest over all those hops, which may be joined through copies by symmetry. Hops that looked far lower than the highest weren't climbed. No path was tried on which the atom stays behind in place of one of the sheet's, so a lower route may exist.", "lab_check": "The barriers are unchecked, as we found no measured one for a metal's passage through a known opening. Against related measurements, mostly on supported sheets or bulk crystals, r²SCAN+rVV10 missed two of our marks. Taking a top under the free atom's energy plus 0.3 eV as passable, it gave 4 of 5 reported outcomes (3 of them inferred with DFT's help), but not the only one that was blocked, Au at bilayer silica. For K on graphene it gave a binding 46% (0.46 eV) stronger, and a height just over 7% lower, than those on graphite, against marks of 25% and 7%. It met our marks on 6 bond lengths in graphene's holes (1.2% off on average; 4 are EXAFS fits of N-doped carbon powders) and on adatoms' sites and magnetism (5 of 6 right, but not Co's site).", "known_errors": "The search can miss a lower path or minimum. A second one, with other random starts and twice the effort, moved 5 of 58 random cases' barriers by over 0.1 eV: one down by 0.4 eV (53%), and four up by 8 to 14%. Another learned potential led DFT to a barrier over 0.1 eV lower in 2 of 27 (by 4 to 5%), and to such a deeper minimum in 1 of 28 (by 7% of its binding). Cells about twice as large moved 10 barriers by 0.05 eV on average (1.5% of their mean, but 45% of the smallest), and their binding energies by up to 7%, though the cases that depend most on the k-mesh weren't among them. In 4 cases VASP, on the same structures, differed by up to 0.02 eV in the barrier (at most 8%) and up to 0.13 eV in the binding energy (29% of that one).", "definitions": "A minimum counts if the guest has pulled none of the sheet's atoms from its place and lies within 3.1 Å of the defect's axis, or else only where no other was found. A landing is the lowest such one that an atom dropped from that side relaxed into, which can lie within the sheet, or at which the proposed paths stopped at over 0.5 Å from the middle on that side, if the way from there has the same top. A barrier is the path's top over that landing, so it leaves out the energy to get away again afterwards. The binding energy is the free atom's and the empty sheet's, less that of the deepest minimum that counts, which needn't lie on the path. A height is over the sheet's middle plane, as that lies about the atom. The solid metal is bcc Nb.", "empty_sheet": {"cell": "N36B35", "unstrained_lattice_constant_A": 2.499, "faces_are_alike": true, "widest_straight_channel_radius_to_the_nuclei_A": 1.56, "buckling_A": 0.51, "cell_moment_muB": {"r²SCAN+rVV10": 1.0, "HSE06+rVV10": 1.0, "rev-vdW-DF2": 1.0, "RPBE": 1.0}, "highest_filled_and_lowest_empty_level_from_the_upper_vacuum_eV": {"r²SCAN+rVV10": [-6.07, -4.8], "HSE06+rVV10": [-6.62, -4.47]}, "about": "This is the lowest form that was found from starts near the plain cut. One whose atoms have hopped to other sites could be lower.", "largest_move_as_the_opening_relaxed_A": 0.3}, "free_atom_moment_muB": {"r²SCAN+rVV10": 5.0, "HSE06+rVV10": 5.0, "rev-vdW-DF2": 5.0, "RPBE": 5.0}, "outcome": "In r²SCAN+rVV10 the cell's moment is 2 μB at the upper landing and 0 at the top, so the barrier assumes that the spin changes freely on the way. In r²SCAN+rVV10 the opening holds the atom 9.8 eV more tightly than the perfect sheet does, so getting away costs more than passing.", "energies": {"barrier_from_above_eV": {"r²SCAN+rVV10": 1.54, "HSE06+rVV10": 1.5, "rev-vdW-DF2": 1.32, "RPBE": 1.59}, "binding_energy_eV": {"r²SCAN+rVV10": 10.73, "HSE06+rVV10": 11.07, "rev-vdW-DF2": 11.16, "RPBE": 10.27}, "top_over_the_free_atom_eV": {"r²SCAN+rVV10": -9.19, "HSE06+rVV10": -9.57, "rev-vdW-DF2": -9.84, "RPBE": -8.69}, "deepest_minimum_over_the_solid_metal_eV": {"r²SCAN+rVV10": -3.97}, "top_over_the_solid_metal_eV": {"r²SCAN+rVV10": -2.43}, "deepest_minimum_over_an_adatom_on_the_perfect_sheet_eV": {"r²SCAN+rVV10": -9.8, "HSE06+rVV10": -10.15, "rev-vdW-DF2": -10.12, "RPBE": -9.81}, "top_over_an_adatom_on_the_perfect_sheet_eV": {"r²SCAN+rVV10": -8.26, "HSE06+rVV10": -8.65, "rev-vdW-DF2": -8.81, "RPBE": -8.22}}, "agreement": {"barrier_from_above": "The 4 functionals span 0.27 eV (18% of r²SCAN+rVV10's value), and agree on the sign.", "binding_energy": "The 4 functionals span 0.89 eV (8% of r²SCAN+rVV10's value), and agree on the sign.", "top_over_the_free_atom": "The 4 functionals span 1.15 eV (13% of r²SCAN+rVV10's value), and agree on the sign."}, "rates": {"about": "log₁₀ of the passages a second of an atom at the upper landing, by Arrhenius's law with an assumed, and not calculated, attempt frequency of 10¹³ per second. It leaves out getting away on the far side, and the atom's leaving by easier ways.", "at_100_C": {"r²SCAN+rVV10": -7.8, "HSE06+rVV10": -7.3, "rev-vdW-DF2": -4.8, "RPBE": -8.5, "spread_in_decades": 3.6}, "at_400_C": {"r²SCAN+rVV10": 1.5, "HSE06+rVV10": 1.8, "rev-vdW-DF2": 3.1, "RPBE": 1.1, "spread_in_decades": 2.0}}, "landing_from_above": {"height_A": 1.37, "nearest_neighbours_A": {"N": [1.96, 1.96, 1.97]}, "guest_hirshfeld_moment_muB": 1.75, "guest_bader_charge_e": 1.57, "largest_move_of_a_sheet_atom_A": 0.97, "cell_moment_muB": {"r²SCAN+rVV10": 2.0, "HSE06+rVV10": 2.0, "rev-vdW-DF2": 2.0, "RPBE": 2.0}, "highest_filled_and_lowest_empty_level_from_the_upper_vacuum_eV": {"r²SCAN+rVV10": [-3.64, -2.88], "HSE06+rVV10": [-4.15, -2.4]}}, "top_of_the_path": {"height_A": 0.04, "nearest_neighbours_A": {"N": [1.89, 1.89, 1.9], "B": [2.6, 2.6, 2.62, 2.62, 2.62, 2.63]}, "guest_hirshfeld_moment_muB": 0.0, "guest_bader_charge_e": 1.62, "largest_move_of_a_sheet_atom_A": 1.19, "cell_moment_muB": {"r²SCAN+rVV10": 0.0, "HSE06+rVV10": 0.0, "rev-vdW-DF2": 0.0, "RPBE": 0.0}, "highest_filled_and_lowest_empty_level_from_the_upper_vacuum_eV": {"r²SCAN+rVV10": [-3.78, -2.23], "HSE06+rVV10": [-4.16, -1.96]}, "energy_of_bending_the_sheet_alone_eV": 1.3}, "path": {"about": "From above to below, in r²SCAN+rVV10. Energies count from the landing from above, and the images' include the smearing's entropy.", "steps": [{"minimum_eV": 0.0, "height_A": 1.37, "nearest_neighbours_A": {"N": [1.96, 1.96, 1.97]}}, {"hop": "climbed", "top_eV": 1.54, "images_height_A": [1.37, 1.29, 1.08, 0.04, -0.94, -1.2, -1.32, -1.37], "images_eV": [0.0, 0.12, 0.46, 1.54, 0.58, 0.28, 0.08, 0.0], "images_cell_moment_muB": [2.0, 2.0, 2.0, 0.0, 2.0, 2.0, 2.0, 2.0]}, {"minimum_eV": 0.0, "height_A": -1.37, "nearest_neighbours_A": {"N": [1.96, 1.96, 1.97]}}], "crosses_this_far_from_the_axis_A": 0.0}, "structures": {"about": "Cartesian positions in Å, from r²SCAN+rVV10, of the guest and of 24 of the sheet's atoms about its way.", "cell": [[14.996, 0.0, 0.0], [-7.498, 12.987, 0.0], [0.0, 0.0, 14.0]], "empty": ["N 1.34 -0.78 0.00", "B -1.26 2.16 0.10", "N 0.02 1.59 0.26", "N -1.25 3.62 0.09", "B 1.22 -2.18 0.00", "N 2.50 -2.89 0.01", "B 2.50 0.03 0.00", "N 3.75 -0.72 -0.01", "B 1.28 2.18 0.10", "N 2.52 1.46 0.01", "B 0.00 4.34 0.08", "N 1.26 3.63 0.08", "B 3.74 -2.16 0.00", "B 3.76 2.18 0.00", "N -3.76 -0.73 -0.09", "B -3.75 -2.17 -0.08", "N -2.51 -2.91 -0.08", "B -2.50 0.01 -0.10", "N -1.37 -0.81 -0.26", "B -3.75 2.16 0.00", "N -2.50 1.44 0.00", "B 0.00 -4.35 0.00", "B -1.25 -2.20 -0.10", "N -0.01 -2.91 -0.02"], "landing_from_above": ["Nb 0.00 -0.02 1.82", "N 1.40 -0.84 0.71", "B -1.26 2.25 0.44", "N 0.00 1.70 0.87", "N -1.26 3.64 0.07", "B 1.29 -2.22 0.36", "N 2.51 -2.91 0.04", "B 2.53 -0.02 0.37", "N 3.76 -0.72 0.07", "B 1.26 2.25 0.43", "N 2.49 1.45 0.36", "B 0.00 4.35 -0.02", "N 1.26 3.64 0.06", "B 3.75 -2.17 -0.02", "B 3.74 2.16 0.11", "N -3.76 -0.72 0.07", "B -3.75 -2.17 -0.02", "N -2.51 -2.91 0.04", "B -2.53 -0.02 0.38", "N -1.40 -0.84 0.71", "B -3.74 2.16 0.11", "N -2.49 1.45 0.36", "B 0.00 -4.34 0.06", "B -1.29 -2.22 0.36", "N 0.00 -2.90 0.31"], "top_of_the_path": ["Nb 0.02 -0.01 0.26", "N 1.42 -0.82 -0.75", "B -1.23 2.26 0.64", "N 0.10 1.76 0.92", "N -1.26 3.66 0.29", "B 1.30 -2.20 -0.32", "N 2.53 -2.92 -0.21", "B 2.56 -0.02 -0.32", "N 3.79 -0.73 -0.21", "B 1.29 2.28 0.28", "N 2.46 1.44 -0.06", "B 0.00 4.36 0.09", "N 1.27 3.67 0.02", "B 3.77 -2.18 -0.21", "B 3.74 2.16 -0.11", "N -3.79 -0.74 0.29", "B -3.78 -2.18 0.09", "N -2.55 -2.94 0.02", "B -2.58 -0.06 0.64", "N -1.47 -0.97 0.92", "B -3.73 2.15 0.40", "N -2.48 1.43 0.67", "B 0.00 -4.32 -0.11", "B -1.33 -2.26 0.28", "N -0.01 -2.85 -0.06"]}, "run_times": ["relaxation with r²SCAN+rVV10 in our DFT code (2 atoms): 4 s on 8 vCPUs (AMD EPYC).", "starting structures, relaxed by the learned potential PET-MAD-S 1.6 (71 atoms): 75 s on 4 vCPUs (AMD EPYC).", "r²SCAN+rVV10 relaxations in our DFT code, with searches for lower electronic states, 19 runs (71 to 72 atoms): 71 to 443 s each on 16 vCPUs (AMD EPYC, Intel Xeon).", "a search for resting places and paths, by the learned potential PET-MAD-S 1.6 (72 atoms): 617 s on 8 vCPUs (AMD EPYC).", "r²SCAN+rVV10 climbing elastic band in our DFT code, with a search for lower electronic states at its top (72 atoms): 1,385 s on 16 vCPUs (AMD EPYC).", "single points in our DFT code, with searches for lower electronic states, by r²SCAN+rVV10, rev-vdW-DF2, RPBE, 4 runs (1 to 72 atoms): 135 to 278 s each on 16 vCPUs (AMD EPYC).", "HSE06+rVV10 single point in our DFT code, started from r²SCAN+rVV10's, with searches for lower electronic states, 4 runs (1 to 72 atoms): 27 to 55 s each on one H200.", "single points in our DFT code, with searches for lower electronic states, by r²SCAN+rVV10 (71 atoms): 62 s on 16 vCPUs (AMD EPYC).", "r²SCAN+rVV10 relaxation of the solid metal in our DFT code (1 atoms): 13 s on 8 vCPUs (AMD EPYC)."]}